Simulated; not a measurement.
{"formula": "Ba3Cu3Zn8", "space_group": "Immm", "property": "optical response and colour of a metal", "method": {"name": "r²SCAN", "program": "dft", "known_error": "In our tests on 21 metals, its reflectance near 633 nm missed the measured one by 4 percentage points in the median, but by 19 to 28 in copper, TiN and AuAl₂, and in an earlier test by 38 in VN."}, "notes": ["The spectrum is that of independent particles, without local fields or spin–orbit coupling. The free electrons' damping isn't calculated, but taken as 0.1 eV. The transitions between bands are smeared by 0.1 eV, and their lifetimes, which would smooth peaks and dips, are left out.", "A reflectance is a flat surface's at normal incidence, and the colour is that of its mirror reflection in daylight. They and ε are means over polarisations. The film is free-standing and has that mean ε, and the sunlight is AM1.5G. The sphere is far smaller than the wavelength, and a value for a range is a mean over photon energy.", "r²SCAN puts the filled d bands of Cu too high, so any transitions from them begin too low, in a true metal by some tenths of an eV.", "The lowest plasmon is taken as the first energy at which ε₁ rises through zero with an ε₂ under 2, or under 5 if that zero is sharp. The strongest peak of energy loss can lie far higher. Over 8 eV ε₁ often grazes zero, so the plasmon can be many eV wide, and another zero could have counted. Its energy hasn't been tested against measurement."], "caution": "The crystal's structure or ground state is in some doubt; see the notes after the results.", "structure": {"cell": {"a": 4.374, "b": 11.34, "c": 12.356}, "sites": [["Ba", "2a", 0, 0, 0], ["Ba", "4i", 0, 0, 0.316], ["Cu", "2d", 0.5, 0, 0.5], ["Cu", "4h", 0, 0.2534, 0.5], ["Zn", "8l", 0, 0.288, 0.1], ["Zn", "8l", 0, 0.2993, 0.3067]], "relaxed_in": "r²SCAN", "starting_structure": "a guess, made by putting other elements into a known structure and scaling its cell"}, "values": {"unscreened_plasma_energy_of_free_electrons_eV": 3.9, "least_unscreened_plasma_energy_over_polarisations_eV": 2.87, "polarisation_of_plasmon_and_onset": "along c", "lowest_plasmon_eV": 9.57, "interband_onset_eV": null, "reflectance_percent": {"450 nm": 51, "550 nm": 50, "633 nm": 57, "650 nm": 58}, "permittivity_at_633_nm": {"ε1": -5.9, "ε2": 12}, "interband_ε2": {"0.5 eV": 65, "0.75 eV": 35, "1 eV": 26, "1.25 eV": 24, "1.5 eV": 19, "2 eV": 12, "3 eV": 10, "5 eV": 4.5}, "plasmonic_quality_−ε1/ε2_at_633_nm": 0.48, "colour_CIELAB": {"L*": 77, "a*": 4, "b*": 1, "C*": 5}, "sunlight_absorbed_by_an_opaque_piece_percent": 39, "daylight_through_a_10_nm_film_percent": 35, "width_of_hyperbolic_range_eV": 0.0, "absorption_of_a_small_sphere_in_water_um2_per_um3": {"400 to 700 nm": 22, "700 to 1350 nm": 6.4}, "mean_interband_ε2_from_800_to_2500_nm": 30}, "ground_state": {"method": "r²SCAN", "program": "dft", "energy_above_hull_meV_per_atom": 72, "magnetic_order": "none"}, "notes_on_the_results": {"notes": ["The free electrons' plasma energy is 3.90 eV (3.9 along a, 2.9 along b and 4.7 along c). The plasmon is given for light polarised along c, where the crystal conducts best. With the transitions between bands, the lowest plasmon lies at 9.57 eV, where that polarisation's ε₁ rises through zero and ε₂, with the free electrons' part, is 0.81.", "For light polarised along c, the ε₂ of the transitions between bands is already over 1 at 0.3 eV, the lowest energy that is looked at, so no onset is given. A clear window, in which it stays under 1 just above the plasmon, is looked for only where the plasmon lies under 5 eV.", "At 633 nm, by axis, ε is −8.0 + 16i along a, −2.7 + 8.7i along b and −7.1 + 12i along c. Depending on the polarisation, it reflects 62% along a, 48% along b and 60% along c, a contrast of 14 points.", "The absorption of a small sphere of it in water has no strong, clear peak between 0.5 and 5 eV, but rises to 118 μm² per μm³ by 5 eV. The sphere's plasmon needs ε₁ near −3.5 and a small ε₂.", "From 2.30 eV to 3.35 eV, ε₁ is negative for one polarisation and positive for another. But to count as hyperbolic it has to be larger in size than ε₂ in both, and no such range is 0.05 eV wide. Within that stretch it comes nearest at 2.72 eV, where ε is −4.1 + 12i along a, 1.3 + 8.4i along b and −7.6 + 14i along c.", "The remaining notes are on the crystal's structure and ground state.", "The crystal's relaxation moved far from the starting structure."]}, "run_times": {"this_property": ["r²SCAN single point with independent-particle optics (14 atoms, 192 k-points, 195 bands, k·p interpolation between the k-points): 3.6 min on 4 vCPUs (Intel Xeon)."]}}